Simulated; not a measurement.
{"formula": "Rb2Na2P2Se6", "space_group": "C2/m", "property": "effective masses", "method": {"name": "r²SCAN+rVV10 without spin–orbit coupling or phonons, as the bare bands' conductivity masses, averaged over each edge's carriers at 300 K", "program": "The DFT code and BoltzTraP2 26.3.1", "known_error": "In our tests against HSE06 with spin–orbit coupling, r²SCAN's mean masses were 8% off for the electrons of 12 semiconductors and 13% off for the holes of nine, which were mostly too light."}, "notes": ["A carrier's mass is the harmonic mean over directions.", "The distance to the next band is the least at one k-point, among the states within 0.1 eV of the edge.", "Coordinates of k are in the reciprocal axes of the conventional cell.", "The remaining notes are on the crystal's structure and ground state.", "The gap in r²SCAN+rVV10 is typically 20 to 30% too narrow, by our tests."], "structure": {"cell": {"a": 7.009, "b": 12.091, "c": 8.838, "beta": 106.9}, "sites": [["Rb", "4g", 0, 0.1819, 0], ["Na", "4h", 0, 0.3334, 0.5], ["P", "4i", 0.0499, 0, 0.6353], ["Se", "4i", 0.2242, 0, 0.2924], ["Se", "8j", 0.2277, 0.1501, 0.7044]], "relaxed_in": "r²SCAN+rVV10", "starting_structure": "a calculated one, made by putting other elements into a structure from the Materials Project or the Crystallography Open Database and relaxing it with the learned potential PET-OMat"}, "values": {"electron_mass_mₑ": 0.82, "electron_masses_by_direction_mₑ": {"along b": 0.61, "at 3° from the normal to the bc plane": 0.62, "at 3° from c": 2.5}, "electron_density_of_states_mass_mₑ": 0.97, "effective_density_of_conduction_states_at_300_K_per_cm3": 2.4e+19, "conduction_bottom_at": "zone-boundary point k = (0, 0, 0.5)", "distance_to_the_next_conduction_band_eV": 0.4, "hole_mass_mₑ": 1.8, "hole_masses_by_direction_mₑ": {"along b": 0.93, "along a": 1.8, "normal to the ab plane": 16}, "hole_density_of_states_mass_mₑ": 3.8, "effective_density_of_valence_states_at_300_K_per_cm3": 1.8e+20, "valence_top_at": "near k = (0.29, 1, −0.13)", "distance_to_the_next_valence_band_eV": 0.26}, "ground_state": {"method": "r²SCAN+rVV10", "program": "dft", "energy_above_hull_meV_per_atom": 14, "magnetic_order": "none"}, "run_times": {"this_property": ["r²SCAN+rVV10 single point with band energies, 5 runs (12 atoms, 24 k-points): from 14 s (bands at 281 k-points) to 50 s (bands at 320 k-points) on 16 vCPUs, summing to 2.5 min.", "r²SCAN+rVV10 single point with band energies (12 atoms, 24 k-points, bands at 1 k-point): 9 s on 4 vCPUs (Intel Xeon).", "BoltzTraP2, band interpolation and Boltzmann transport (12 atoms, 4 bands, 550 irreducible k-points): 5 s on 4 vCPUs (Intel Xeon).", "Together these used 41 vCPU-minutes."]}}